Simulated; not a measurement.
{"formula": "C5H6CdCl3N3O2", "space_group": "C2/c", "property": "relaxed structure and formation energy", "method": {"name": "r²SCAN+rVV10", "program": "dft", "known_error": "On molecular and organic crystals with hydrogen in our tests, none with a Hubbard U, it put 14 formation energies 0.1 eV per atom below their measured enthalpies, and made volumes 5% too small, on average. Its competing phases and elements may have used any of our builds. Put on one zero, their energies agreed within 0.13 meV per atom in nine of ten, but about one magnetic run in fifty ended in another state."}, "notes": ["The hull is built from a list of measured and predicted phases of these elements, in the same method. Most of those were relaxed by a learned potential and then loosely by DFT, which in a few left the potential's cell as it was.", "The formation energy leaves out zero-point energy, which matters with so much hydrogen, and in our tests those of compounds rich in N–H bonds lay 0.06 to 0.19 eV per atom below their measured enthalpies.", "An organic compound can lie far above the hull and still keep, since its bonds change only over high barriers.", "The groups are judged by their atoms' distances, and leave out bonds to metals.", "A label such as C1 counts that element's sites, in the structure's order.", "The formation energy is relative to hcp Cd, graphite, O₂ molecules, N₂ molecules, H₂ molecules and Cl₂ molecules.", "Our list of phases has no other structure of this formula, so none was compared.", "The gap in r²SCAN+rVV10 is typically 20 to 30% too narrow, by our tests."], "structure": {"cell": {"a": 27.893, "b": 10.344, "c": 7.175, "beta": 95.75}, "sites": [["Cd", "8f", 0.0335, 0.1704, 0.4803], ["C", "8f", 0.1301, 0.3823, 1.0004], ["C", "8f", 0.1526, 0.1647, 0.9429], ["C", "8f", 0.1714, 0.4268, 0.9196], ["C", "8f", 0.1918, 0.2072, 0.8597], ["C", "8f", 0.2017, 0.34, 0.8491], ["O", "8f", 0.2078, 0.0002, 0.274], ["O", "8f", 0.2433, 0.3476, 0.2944], ["N", "8f", 0.0981, 0.46, 0.065], ["N", "8f", 0.1237, 0.252, 1.0112], ["N", "8f", 0.2207, 0.1136, 0.774], ["H", "8f", 0.0678, 0.4258, 0.1164], ["H", "8f", 0.0952, 0.2156, 0.0748], ["H", "8f", 0.1019, 0.4424, 0.5477], ["H", "8f", 0.1431, 0.0639, 0.9561], ["H", "8f", 0.1778, 0.4702, 0.4129], ["H", "8f", 0.233, 0.3727, 0.7843], ["Cl", "4e", 0, 0.3545, 0.25], ["Cl", "4e", 0, 0.7097, 0.25], ["Cl", "8f", 0.0519, 0.051, 0.1417], ["Cl", "8f", 0.1188, 0.2429, 0.4806]], "relaxed_in": "r²SCAN+rVV10", "before_relaxation": {"source": "a measured one from the Crystallography Open Database", "space_group": "C2/c", "cell": {"a": 29.012, "b": 10.446, "c": 7.179, "beta": 92.19}, "sites": [["Cd", "8f", 0.0339, 0.1696, 0.4736], ["C", "8f", 0.126, 0.3785, 0.9687], ["C", "8f", 0.1492, 0.1632, 0.9155], ["C", "8f", 0.1671, 0.4219, 0.8927], ["C", "8f", 0.1886, 0.2056, 0.8407], ["C", "8f", 0.1981, 0.3361, 0.8305], ["O", "8f", 0.2079, 0.001, 0.262], ["O", "8f", 0.2433, 0.3502, 0.2873], ["N", "8f", 0.0939, 0.4559, 0.0294], ["N", "8f", 0.1195, 0.2498, 0.978], ["N", "8f", 0.2201, 0.1109, 0.7673], ["H", "8f", 0.0693, 0.4248, 0.0743], ["H", "8f", 0.0948, 0.2223, 0.0272], ["H", "8f", 0.0977, 0.4626, 0.5241], ["H", "8f", 0.1429, 0.0761, 0.9231], ["H", "8f", 0.1731, 0.4909, 0.3851], ["H", "8f", 0.2256, 0.3642, 0.7814], ["Cl", "4e", 0, 0.3478, 0.25], ["Cl", "4e", 0, 0.7149, 0.25], ["Cl", "8f", 0.0498, 0.0511, 0.127], ["Cl", "8f", 0.1148, 0.2434, 0.4647]]}}, "values": {"formation_energy_eV_per_atom": -0.414, "energy_above_hull_meV_per_atom": 300, "cohesive_energy_eV_per_atom": 4.31, "band_gap_eV": 2.55, "gap_is_direct": true, "least_direct_gap_eV": 2.55, "density_g_per_cm3": 2.31, "volume_Å3_per_atom": 12.87, "magnetic_order": "none", "covalent_groups_of_non_metals_per_formula_unit": {"C5H6N3O2": 1}, "dimensions_of_bonding": 1, "is_polar": false, "nearest_neighbours_Å": {"N–H": 1.02, "C–H": 1.08, "O–N": 1.23, "C–N": 1.32, "C–C": 1.37, "H–Cl": 2.17, "Cd–Cl": 2.5}, "neighbours": {"Cd": "6 Cl at 2.50 to 2.82 Å [CdCl₆ octahedron, uneven bonds, angles 76 to 106°]", "C1": "2 N at 1.32 and 1.36 Å and 1 C at 1.42 Å", "C2": "1 H at 1.08 Å, 1 N at 1.34 Å and 1 C at 1.37 Å (N–C–C 119°)", "C3 and C5": "1 H at 1.08 Å and 2 C at 1.37 to 1.42 Å (C–C–C 119 to 120°)", "C4": "2 C at 1.37 and 1.40 Å and 1 N at 1.44 Å", "O1 and O2": "1 N at 1.23 Å", "N1": "2 H at 1.02 Å (119° apart) and 1 C at 1.32 Å", "N2": "1 H at 1.03 Å and 2 C at 1.34 and 1.36 Å (C–N–C 124°)", "N3": "2 O at 1.23 Å (124° apart) and 1 C at 1.44 Å", "H1": "1 N at 1.02 Å, facing 1 Cl at 2.33 Å (N–H···Cl 177°)", "H2 and H3": "1 N at 1.02 to 1.03 Å, facing 1 Cl at 2.17 to 2.18 Å (N–H···Cl 149 to 171°)", "H4, H5 and H6": "1 C at 1.08 Å", "Cl1": "2 H at 2.33 Å (bonded to other atoms) and 2 Cd at 2.63 Å (Cd–Cl–Cd 87°)", "Cl2": "2 Cd at 2.55 Å (122° apart)", "Cl3": "1 H at 2.17 Å (bonded to another atom) and 3 Cd (1 at 2.59, 1 at 2.75 and 1 at 2.82 Å)", "Cl4": "1 H at 2.18 Å (bonded to another atom) and 1 Cd at 2.50 Å"}, "shortest_distances_of_other_pairs_Å": {"Cd–Cd": 3.63}, "lowest_mixture_of_other_formulas": [{"formula": "NH4CdCl3", "space_group": "Pnma", "share_of_atoms": 0.45, "formation_energy_eV_per_atom": -0.954, "structure_is_from": "the Materials Project"}, {"formula": "C3H3O3N3", "space_group": "C2/c", "share_of_atoms": 0.4, "formation_energy_eV_per_atom": -0.711, "structure_is_from": "the Materials Project"}, {"formula": "C", "share_of_atoms": 0.15}], "energy_above_that_mixture_meV_per_atom": 300}, "measured": ["Measured at 150 K: a = 29.012 Å, b = 10.446 Å, c = 7.179 Å and β = 92.19° (Seth, CrystEngComm, 2013; COD 7209148). The relaxed volume is 5.3% smaller. In the measured cell, the relaxed fractional coordinates put every atom but H within 0.29 Å of its measured place, and every H within 0.35 Å. A measured place of H is often rough, above all where it was found with X-rays, which hardly see H and put it too near the atom that it is bonded to.", "Measured: volume 13.59 Å³/atom (150 K, diffraction)."], "notes_on_the_results": {"notes": ["DFT reaches this structure both by itself and after a learned potential has taken the relaxation's first steps. No distortion of lower symmetry was looked for, except any that an order of spins or orbitals brings, so the crystal may be unstable against one.", "Its volume ends 5% smaller than in the measured structure from which it began. The calculation leaves out thermal and zero-point expansion.", "Through its 6 Cl, Cd shares a face with 1 Cd, an edge with 1 Cd, and corners with 3 Cd (Cd–Cl–Cd 122 to 137°). That count leaves out C, O and N.", "The strongest bonds, judged by their lengths, form chains and separate C₅H₆O₂N₃ groups, and the shortest contact between those is H–Cl at 2.17 Å. Between atoms other than H it is N–Cl at 3.10 Å.", "No moments survive from a start with parallel spins.", "The band gap is direct, at Γ."]}, "run_times": {"relaxation_and_ground_state": ["The learned potential PET-MAD, first guess at the structure, which DFT may not use (80 atoms): 40 s on 4 vCPUs (AMD EPYC).", "r²SCAN+rVV10 single point, 2 runs (80 atoms, 12 k-points, spin-polarised): 40 to 53 s each on 16 vCPUs (Intel Xeon).", "r²SCAN+rVV10 relaxation, 4 runs (80 atoms): from 33 s (12 k-points, 2 steps) to 79 s (12 k-points, 13 steps) on 16 vCPUs (Intel Xeon), summing to 3.3 min.", "r²SCAN+rVV10 single point with band energies, 2 runs (80 atoms, 12 k-points): 9 s (bands at 5 k-points) and 19 s (bands at 33 k-points) on 16 vCPUs (AMD EPYC).", "Together these used 88 vCPU-minutes."]}}